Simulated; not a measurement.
{"formula": "Cs2Cu3CoF10", "space_group": "P-1", "property": "band gap", "method": {"name": "HSE06, without phonons or spin–orbit coupling", "program": "dft", "known_error": "In our tests on 44 magnetic insulators of 3d metals, HSE06 missed the measured gap, mostly an edge of absorption, by 0.7 eV on average, and was usually too wide."}, "notes": ["The least direct gap is taken within one spin.", "Excitations within a partly filled d shell can absorb light far below this gap.", "The remaining notes are on the crystal's structure and ground state.", "r²SCAN+U can choose the wrong magnetic order, or give one to a crystal that really has none."], "structure": {"cell": {"a": 6.493, "b": 6.819, "c": 7.164, "alpha": 98.63, "beta": 116.58, "gamma": 110.16}, "sites": [["Cs", "2i", 0.2255, 0.367, 0.6315], ["Cu", "1a", 0, 0, 0], ["Cu", "1c", 0, 0.5, 0], ["Cu", "1d", 0.5, 0, 0], ["Co", "1f", 0.5, 0, 0.5], ["F", "2i", 0.1354, 0.7193, 0.9029], ["F", "2i", 0.1828, 0.028, 0.3006], ["F", "2i", 0.2849, 0.6629, 0.3022], ["F", "2i", 0.319, 0.1823, 0.0235], ["F", "2i", 0.3501, 0.9509, 0.6928]], "relaxed_in": "r²SCAN+U (U = 2.3 eV on Co)", "starting_structure": "a calculated one from the Alexandria database"}, "values": {"band_gap_eV": 3.21, "gap_type": "between opposite spins", "valence_top_at": "Γ", "conduction_bottom_at": "Γ", "least_direct_gap_eV": 4.3, "least_direct_gap_at": "Γ", "sizes_of_the_largest_moments_within_atomic_spheres_μB": {"Co": 2.63, "Cu": 0.83}}, "ground_state": {"method": "r²SCAN+U", "program": "dft", "energy_above_hull_meV_per_atom": 0, "band_gap_eV": 1.15, "magnetic_order": "ferrimagnetic"}, "notes_on_the_results": {"notes": ["The valence top is in the spin of the positive moments, and the conduction bottom in the other."]}, "run_times": {"this_property": ["HSE06 single point with band energies (16 atoms, 36 k-points, bands at 7 k-points, spin-polarised): 2.0 min on 16 vCPUs (Intel Xeon)."]}}